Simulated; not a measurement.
{"material": "amorphous Zr₆₄Hf₃₆ oxide", "nominal_atomic_percent": {"Hf": 12.0, "O": 66.67, "Zr": 21.33}, "how_its_cells_were_made": "The learned potential PET-MAD-S 1.6 cooled 6 melts of about 100 atoms (starting temperature 4000 to 4500 K) at 88 to 98 K/ps, with its pressure corrected to DFT's, to 45% of their starting temperature, and then to 300 K in a few ps. VASP, in r²SCAN+rVV10 without spin, then relaxed each glass's atoms and volume at 0 K. Springs kept the hot anions from pairing. So fast a quench leaves more disorder than a real glass has, and the composition may really crystallise or unmix.", "cell": "Number 1 of 6. One cell's values scatter about the glass's.", "atoms_in_the_cell": {"Hf": 12, "O": 66, "Zr": 21}, "structure": {"method": "A learned potential's quench, last relaxed in r²SCAN+rVV10 by our DFT code.", "cubic_cell_side_angstrom": 10.582, "positions_angstrom": {"Hf": [[9.37, 5.34, 4.79], [1.69, 5.87, 6.61], [6.8, 3.35, 6.1], [9.18, 9.94, 9.07], [5.02, 8.28, 1.38], [4.38, 0.17, 9.89], [4.31, 1.57, 5.13], [6.64, 3.17, 2.87], [3.99, 7.61, 8.78], [9.24, 4.37, 1.06], [3.67, 1.61, 1.95], [6.84, 6.62, 7.65]], "O": [[8.78, 6.9, 3.39], [3.77, 7.02, 0.25], [0.19, 9.86, 6.0], [5.34, 8.98, 10.05], [3.1, 4.55, 10.55], [7.0, 7.67, 1.55], [8.9, 8.3, 10.23], [8.52, 0.17, 7.4], [5.62, 6.34, 9.31], [4.72, 3.65, 2.06], [8.8, 3.94, 6.17], [5.34, 6.39, 4.78], [0.14, 1.24, 3.02], [1.71, 8.0, 1.75], [7.72, 8.52, 7.81], [0.59, 10.41, 9.11], [1.34, 7.59, 9.87], [5.47, 8.67, 3.42], [7.62, 9.36, 5.24], [7.52, 2.72, 7.92], [6.53, 1.31, 5.64], [0.25, 2.67, 8.51], [8.39, 3.77, 9.92], [5.35, 3.45, 4.58], [5.84, 0.66, 8.6], [2.47, 4.01, 6.8], [7.06, 4.96, 1.68], [5.89, 4.87, 7.08], [10.51, 8.94, 3.49], [9.82, 4.17, 3.02], [2.87, 6.41, 4.92], [0.13, 7.03, 5.41], [0.68, 4.67, 5.07], [2.96, 3.28, 4.34], [2.43, 0.97, 0.3], [2.84, 0.86, 3.67], [7.94, 1.65, 3.49], [5.51, 3.67, 9.73], [0.76, 1.94, 5.31], [7.42, 4.6, 4.19], [8.32, 0.66, 10.29], [2.91, 2.41, 8.86], [10.28, 8.3, 7.91], [2.98, 9.46, 9.11], [4.94, 10.13, 5.51], [3.22, 5.86, 8.13], [7.98, 9.97, 2.33], [10.29, 2.58, 0.78], [8.39, 5.87, 8.64], [2.5, 8.89, 4.37], [5.25, 1.44, 0.54], [4.84, 6.27, 2.3], [2.1, 2.92, 1.84], [5.26, 8.07, 7.16], [7.71, 2.58, 1.25], [0.46, 4.8, 10.36], [2.62, 7.92, 7.0], [2.54, 0.49, 6.58], [4.66, 2.56, 6.85], [9.88, 6.42, 1.0], [5.31, 1.32, 3.23], [8.12, 6.64, 5.96], [0.16, 5.51, 7.82], [10.36, 9.94, 1.02], [3.74, 9.88, 1.31], [2.02, 5.56, 2.68]], "Zr": [[6.97, 2.19, 9.84], [0.99, 3.13, 3.64], [1.62, 9.55, 0.35], [5.09, 5.15, 0.47], [9.21, 8.44, 6.12], [1.64, 2.27, 7.12], [1.51, 9.5, 7.51], [10.04, 6.79, 9.41], [1.35, 7.42, 3.69], [6.77, 10.54, 3.87], [1.07, 10.58, 4.33], [4.29, 8.15, 5.21], [1.55, 2.92, 10.41], [1.87, 6.12, 0.72], [6.78, 6.51, 3.28], [4.18, 4.01, 8.15], [9.13, 1.08, 1.74], [6.61, 10.19, 7.02], [3.93, 4.95, 3.81], [9.06, 8.29, 1.76], [9.27, 3.93, 8.15]]}}, "density": {"method": "The volume that VASP's r²SCAN+rVV10 gave after the learned potential's quench.", "known_error": "It was 4% from the measured density (root mean square) in 45 oxide glasses and dense films.", "g_per_cm3": 7.17}, "thermal_conductivity": {"method": "Calculated by the harmonic theory of Allen and Feldman, in r²SCAN+rVV10 without spin, by our plane-wave PAW DFT code. That relaxed the cell's atoms again at its volume, to 0.003 eV/Å, and found its force constants by perturbation theory, at 500 eV and Γ. They were interpolated to 4×4×4 wavevectors, with the long-ranged forces of the Born charges. A mode's diffusivity sums its couplings to the others by the heat flux, and we gave that sum's delta function a Gaussian's standard deviation of 1.1 meV, which is four spacings of the lower half of the modes. The modes have Bose–Einstein statistics, and the structure is frozen at every temperature. Anharmonicity, the long free paths of sound waves, any electrons' heat and a film's interfaces are left out.", "known_error": "It usually reads low, and it failed its check on films. For about 55 bulk oxide glasses at room temperature, it gave a median 0.8 of the measured value, and 0.65 to 1.1 for eight in ten. About a quarter of those were measured as diffusivities, which we multiplied by our own heat capacities. For 19 oxide and nitride films the median was 0.8 too, but that range was 0.5 to 1.6, and it predicted the changes between one laboratory's films no better than assuming none. In–Zn and In–Ga–Zn oxides read 0.45 to 0.75, and no oxide of Hf or Zr could be checked. Other temperatures are nearly unchecked, and the cold values can be much lower still, as Si₃N₄'s was at 100 K.", "cautions": ["Some of these results are doubtful; see the notes after them."], "at_300_k_w_per_m_k": 1.03, "along_x_y_and_z_at_300_k_w_per_m_k": [0.983, 1.03, 1.07], "by_temperature_w_per_m_k": {"100 K": 0.474, "150 K": 0.686, "200 K": 0.841, "250 K": 0.95, "300 K": 1.03, "400 K": 1.12, "500 K": 1.17, "600 K": 1.2}, "notes_on_the_results": {"cautions": ["In this cell, the Bragg reflections are near or over our limit for a glass, so there may be some crystalline order."]}}, "dielectric_response": {"method": "Perturbation theory in r²SCAN+rVV10 by our DFT code, on a shifted 2×2×2 mesh, with the ions' part from the harmonic modes at Γ. One soft mode can dominate that part in a cell.", "known_error": "These weren't themselves checked against measurements. In 356 oxide cells both constants were a median 2% above those of a method in VASP, whose static constant erred by about 25% against measured oxides. That one was 1.6 to 1.8 times too high for five of nine films with much La or Zr, and only 0.4 to 0.6 of the four highest measured constants, those of Nb₂O₅, SrTa₂O₆, LaLuO₃ and a bismuth borate.", "electronic_dielectric_constant": 4.8, "static_dielectric_constant": 24.8, "mean_born_charges_e": {"Hf": 5.07, "O": -2.59, "Zr": 5.23}}, "run_times": ["r²SCAN+rVV10 relaxation, perturbation theory with a field and Allen–Feldman sums in our DFT code (99 atoms): 662 s on 16 vCPUs (AMD EPYC)."]}